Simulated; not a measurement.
{"formula": "Tl", "space_group": "P6_3/mmc", "property": "the elastic constants, and the bulk, shear and Young's moduli, in a hybrid", "method": {"name": "small strains in a hybrid, starting from the crystal as relaxed in r²SCANh", "program": "dft", "run_in": "r²SCANh", "as_run": ["The DFT code strained the relaxed crystal in r²SCANh. Its stresses are corrected for a coarse k-mesh by runs of r²SCAN. r²SCAN has next to no gap there, so that correction is rough. With unscreened exchange a metal's shear constants may be further off."], "in_general": "The crystal is strained slightly along each independent direction, in the hybrid that relaxed it and its own magnetic order. Each cell's atoms are relaxed on a coarse k-mesh, and r²SCAN's change of stress on a fine one corrects for that, except in a magnetic or correlated insulator, or where a strain nearly closes r²SCAN's gap. The moduli are Hill's means at 0 K. The DFT code relaxes the crystal and each strained cell's atoms, and gives the stresses. Our own scripts combine them and fit the constants.", "caveats": ["Those differ slightly, which adds to the error of any difference between the runs, and can by itself fail a check."]}, "caution": "Some of these results are doubtful; see the notes after them.", "values": {"bulk_modulus_in_GPa": 34, "shear_modulus_in_GPa": 8, "Young's_modulus_in_GPa": 23}, "structure": {"cell": {"a": 3.547, "c": 5.473}, "sites": [["Tl", "2c", "1/3", "2/3", 0.25]], "relaxed_in": "r²SCANh", "starting_structure": "a measured one from the Crystallography Open Database"}, "notes_on_the_results": {"notes": ["The DFT code strained the relaxed crystal in r²SCANh. Its stresses are corrected for a coarse k-mesh by runs of r²SCAN. r²SCAN has next to no gap there, so that correction is rough. With unscreened exchange a metal's shear constants may be further off.", "Elastic constants in GPa (atoms relaxed under strains of about 2%, x along a and y in the plane of a and b): C₁₁ = 41.2, C₁₂ = 29.4, C₁₃ = 26.2, C₃₃ = 60.9, C₄₄ = 9.1.", "A polycrystal, by Hill's mean: bulk modulus 33.8 GPa, shear modulus 8.4 GPa, Young's modulus 23.3 GPa, Poisson's ratio 0.38.", "With 1,152 k-points on the coarse mesh in place of 847, the bulk and shear moduli are 33.7 and 7.1 GPa, and single strains' stiffnesses move by up to 32%.", "Held at the hybrid's lattice and not its own, and with its atoms relaxed, r²SCAN gives a bulk modulus of 34.0 GPa and a shear modulus of 6.0 GPa."], "on_the_method": {"caveats": ["With 1,152 k-points on the coarse mesh in place of 847, the bulk and shear moduli are 33.7 and 7.1 GPa, and single strains' stiffnesses move by up to 32%."]}}, "run_times": {"this_calculation": ["r²SCAN relaxation in a fixed cell for the elastic constants, 5 runs (2 atoms, 7,935 k-points): from 3 s (1 step) to 35 s (4 steps) on 16 vCPUs (AMD EPYC), summing to 77 s.", "r²SCANh relaxation in a fixed cell for the elastic constants, 4 runs (2 atoms, 847 k-points): from 29 s (1 step) to 2.4 min (3 steps) on 16 vCPUs (AMD EPYC), summing to 4.9 min.", "r²SCAN single point for the elastic constants, 8 runs (2 atoms): from 5 s (847 k-points) to 9 s (1,152 k-points) on 4 vCPUs, summing to 56 s.", "r²SCAN single point for the elastic constants, 2 runs (2 atoms, 7,935 k-points): 9 to 11 s each on 4 vCPUs.", "r²SCAN single point for the elastic constants, 2 runs (2 atoms, 7,935 k-points): 9 to 15 s each on 16 vCPUs (AMD EPYC).", "r²SCANh single point for the elastic constants, 4 runs (2 atoms, 1,152 k-points): 21 to 56 s each on 16 vCPUs (AMD EPYC), summing to 2.7 min.", "Together these used 2.6 vCPU-hours."]}}